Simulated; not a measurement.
{"material": "amorphous SiO₂/largely crystalline HfO₂ with an oxide layer of 50% Ba and 50% Mg, at 10.9×10¹⁴ cations/cm²", "family": "thinner and thicker dipole layers between amorphous silica and largely crystalline hafnia", "design": {"dopant": "Ba", "codopant": "Mg", "share": 50, "cations": 12}, "added_cations_1e14_per_cm2": {"Ba": 5.44, "Mg": 5.44}, "method": "Learned potentials made this structure. NEP89 quenched the two films, and PET-MAD relaxed them, and then, with every mass set to 25 u, melted the middle of the stack at 5000 K, held it at 3200 K for 4.5 ps, cooled it to 1400 K in 9 ps and then to 100 K, and relaxed it. r²SCAN at 500 eV (PAW, Γ point, dipole correction) then relaxed it for up to 12 steps, towards 0.12 eV/Å. Atoms tagged 0 stayed where the potentials put them, and those tagged 2 moved as one body. The undoped stacks' and crystalline oxides' values were calculated beforehand in the DFT code, with the same PAW files. A threshold shift is the vacuum step of a blank, which is the same stack with a layer of HfO₂, less this stack's. The blank's layer has as many cations as this one. What HSE06 adds to the blank is taken from a blank with eight. No cell was tested for whether bonds still join the silica to the hafnia.", "check_against_measurements": "At this dose the method failed its check. With La, Al and Y, mean shifts from the blank were 0.37 V off, where predicting no shift gives 0.29, though the three came out in the measured order. From the stack with no layer, which wasn't the check's zero, they were 0.20 V off. The measured values were interpolated or scaled from other doses, and the other elements and quantities are unchecked at this one. No measured shift was compared for Ba. Measured with Mg alone, in other stacks: −0.2 V (Ritzenthaler et al., ICICDT 2015) and −0.5 V (Sato et al., VLSI Symposium 2008), both at unknown doses.", "limits": "There is no silicon channel, gate metal or fixed charge, and the layer was put at the interface by hand. The potentials have no explicit long-range electrostatics. PET-MAD's energies favour large dipoles more than r²SCAN's do, so it probably exaggerates differences between layers. The slab's free faces can set its gap. The melt's height is fixed by an assumed volume for each oxide, which the added thickness mostly repeats.", "note": "This is one small glass. Its step scatters from glass to glass by 0.6 to 1.2 V, depending on the layer, so only the mean of many is a prediction. A state's shares are as the DFT code divides it among the atoms, and another division would give other shares.", "zero_of_the_shifts": "The blank only adds HfO₂ to HfO₂, which should shift nothing, yet its vacuum step lies 0.41 ± 0.05 V from that of the stack with no layer, for an unknown cause. So the zero of these shifts is unsure by about that much, and those from the blank were mostly more negative than the measured ones.", "threshold_shift_of_all_cells_V": {"mean": -1.386, "standard_error": 0.094, "cells": 127, "mean_from_the_stack_with_no_layer": -0.976}, "r2SCAN": {"vacuum_step_hafnia_less_silica_eV": -1.608, "slab_gap_eV": 3.233, "highest_filled_state_shares": {"O": 0.95, "Si": 0.03, "Hf": 0.0, "Ba": 0.0, "Mg": 0.02}, "lowest_empty_state_shares": {"O": 0.39, "Si": 0.0, "Hf": 0.61, "Ba": 0.0, "Mg": 0.0}, "threshold_shift_V": 0.268, "largest_force_left_eV_per_angstrom": 0.083, "dopants": {"Ba": {"effective_coordination_number": 5.38, "oxygen_bond_angstrom": 2.686, "share_of_its_oxygens_on_Si": 0.67, "share_of_its_oxygens_on_Hf": 0.33}, "Mg": {"effective_coordination_number": 4.46, "oxygen_bond_angstrom": 2.029, "share_of_its_oxygens_on_Si": 0.48, "share_of_its_oxygens_on_Hf": 0.56}}, "Si_O_Si_bridges": 41, "oxygens_on_one_Si": 14, "O_O_bonds": 0}, "structure_from_the_learned_potentials": {"cell_angstrom": [10.5, 10.5, 30.0], "elements": "O O O O O O O O O O Si O O Si O Si O Si Si Si O O Si O Si Si O O O O O O O O O Si Si Si Si O O O O Si Si Si Si O O O O O O Si O Si Si Si O Si Si O O O Si O O O O O O O Hf O O Hf O O O Hf Hf O Hf O Hf Hf Hf Hf O Hf O O Hf O O O Hf Hf Hf O O O O O O O O O O O O Hf Hf O Hf Hf O O O Hf O O Hf O O O O O Hf O O O O O O Hf O O Hf O O O O Hf O O O O O Ba O Mg O Ba O O Mg O Mg Ba Mg Ba Mg O Ba Ba Mg O", "tags": "000000101001100110010111001110000001011111110011010100101011101010111111111211222211112211212122112222211112221211221211111121212122122122112222111111111111111111111111", "positions_angstrom": [[5.554, 1.892, 6.195], [6.562, 4.452, 5.687], [10.26, 9.547, 7.633], [0.335, 1.472, 8.751], [4.855, 10.169, 7.56], [3.696, 0.195, 5.219], [7.405, 7.636, 10.218], [0.95, 10.071, 5.306], [6.058, 0.595, 15.682], [6.982, 8.707, 7.661], [5.445, 3.518, 6.489], [8.233, 1.396, 16.853], [4.573, 0.154, 12.009], [2.313, 3.588, 6.123], [0.058, 5.784, 7.898], [3.484, 7.334, 9.569], [3.46, 8.398, 13.937], [0.138, 5.9, 6.284], [1.889, 1.726, 8.355], [3.823, 7.546, 12.628], [4.656, 7.613, 8.465], [2.022, 7.479, 8.839], [7.306, 1.595, 15.524], [8.153, 3.711, 9.076], [2.177, 0.62, 5.679], [10.296, 10.442, 8.961], [5.905, 3.8, 12.818], [2.196, 1.362, 12.389], [8.256, 3.451, 11.835], [8.821, 9.131, 5.602], [3.919, 3.954, 6.032], [5.776, 3.847, 8.079], [0.394, 7.495, 5.934], [2.238, 0.575, 7.288], [6.264, 9.827, 5.419], [5.908, 0.307, 11.155], [7.304, 8.705, 6.047], [2.014, 2.416, 11.217], [0.651, 6.622, 9.154], [9.47, 8.484, 11.63], [8.846, 10.042, 9.611], [6.335, 4.739, 10.458], [3.492, 8.228, 10.978], [2.522, 5.352, 11.158], [7.601, 5.665, 6.129], [6.919, 4.729, 8.883], [8.298, 10.382, 13.235], [7.164, 10.316, 12.088], [7.612, 5.646, 7.752], [3.616, 5.801, 10.042], [9.173, 5.46, 5.683], [9.734, 0.331, 12.508], [2.057, 3.175, 7.67], [10.387, 9.056, 6.09], [0.768, 10.026, 10.27], [5.102, 0.3, 6.075], [5.541, 3.866, 14.413], [5.566, 8.991, 8.425], [1.043, 5.682, 10.457], [0.108, 9.658, 11.769], [6.682, 3.385, 11.429], [7.103, 7.134, 5.592], [5.363, 7.193, 12.677], [1.957, 2.213, 5.257], [8.738, 8.43, 10.118], [1.336, 4.87, 5.773], [5.778, 9.839, 9.826], [1.371, 9.244, 12.602], [2.8, 3.814, 11.493], [9.937, 7.622, 9.385], [2.622, 1.693, 9.811], [6.203, 1.927, 10.861], [5.028, 3.164, 19.307], [0.95, 3.932, 17.612], [8.331, 6.658, 21.056], [1.304, 7.245, 23.249], [1.104, 6.835, 16.886], [9.737, 3.89, 19.934], [8.304, 5.879, 24.724], [10.055, 4.58, 24.353], [4.807, 1.996, 23.252], [4.807, 5.876, 24.721], [2.994, 5.96, 20.659], [6.955, 4.087, 19.846], [9.944, 5.497, 16.849], [1.108, 8.223, 18.395], [6.553, 9.829, 24.351], [6.557, 4.583, 24.352], [10.254, 9.273, 19.549], [9.865, 0.306, 20.717], [6.553, 8.356, 22.959], [3.094, 2.182, 19.182], [1.304, 1.994, 23.253], [1.264, 7.026, 21.132], [1.303, 8.685, 24.774], [8.302, 0.627, 24.728], [4.59, 8.332, 19.123], [1.063, 2.972, 19.269], [10.052, 9.83, 24.352], [3.055, 3.106, 22.967], [10.055, 3.106, 22.965], [8.301, 8.686, 24.771], [4.808, 3.436, 24.778], [10.018, 1.5, 18.949], [1.268, 1.389, 21.012], [4.869, 1.777, 21.122], [2.646, 9.522, 19.376], [4.801, 0.627, 24.723], [10.055, 8.356, 22.962], [3.054, 8.357, 22.961], [8.52, 4.06, 17.455], [8.304, 7.244, 23.246], [6.398, 5.861, 20.62], [6.85, 3.157, 15.267], [4.804, 7.245, 23.247], [3.056, 4.58, 24.354], [10.033, 6.743, 18.909], [1.305, 5.875, 24.722], [4.165, 3.142, 14.747], [10.187, 5.73, 20.616], [5.045, 9.128, 17.436], [0.006, 5.091, 15.025], [3.197, 0.602, 20.543], [3.068, 6.947, 18.88], [8.305, 3.437, 24.778], [8.241, 9.614, 21.211], [10.052, 5.827, 22.766], [1.591, 4.529, 20.446], [8.305, 1.994, 23.253], [5.192, 4.172, 17.672], [1.304, 3.434, 24.781], [3.047, 0.578, 22.767], [4.71, 7.131, 21.141], [3.054, 5.829, 22.767], [10.05, 0.578, 22.768], [6.748, 0.326, 20.629], [4.804, 8.684, 24.775], [6.552, 0.578, 22.767], [8.29, 2.796, 18.896], [8.3, 1.726, 21.0], [1.301, 0.626, 24.726], [6.556, 5.828, 22.764], [6.557, 3.107, 22.964], [3.053, 9.832, 24.352], [8.243, 6.417, 16.323], [4.982, 9.86, 20.382], [5.671, 5.357, 15.05], [4.57, 4.68, 20.532], [8.362, 9.082, 14.154], [3.025, 4.993, 16.293], [6.409, 7.249, 19.201], [9.384, 3.095, 10.239], [0.45, 9.442, 16.988], [10.158, 2.982, 13.639], [0.483, 2.847, 11.13], [6.415, 1.664, 18.931], [2.787, 10.14, 11.427], [2.754, 6.247, 12.501], [6.332, 0.126, 17.568], [0.444, 8.012, 14.706], [6.883, 4.873, 16.63], [6.2, 7.994, 15.274], [9.446, 10.475, 17.715], [8.152, 1.245, 14.169], [7.558, 6.375, 12.34], [3.688, 0.594, 14.413], [8.363, 8.22, 19.628], [7.71, 9.932, 18.763]]}, "structure_after_r2SCAN": {"cell_angstrom": [10.5, 10.5, 30.0], "elements": "O O O O O O O O O O Si O O Si O Si O Si Si Si O O Si O Si Si O O O O O O O O O Si Si Si Si O O O O Si Si Si Si O O O O O O Si O Si Si Si O Si Si O O O Si O O O O O O O Hf O O Hf O O O Hf Hf O Hf O Hf Hf Hf Hf O Hf O O Hf O O O Hf Hf Hf O O O O O O O O O O O O Hf Hf O Hf Hf O O O Hf O O Hf O O O O O Hf O O O O O O Hf O O Hf O O O O Hf O O O O O Ba O Mg O Ba O O Mg O Mg Ba Mg Ba Mg O Ba Ba Mg O", "tags": "000000101001100110010111001110000001011111110011010100101011101010111111111211222211112211212122112222211112221211221211111121212122122122112222111111111111111111111111", "positions_angstrom": [[5.554, 1.892, 6.195], [6.562, 4.452, 5.687], [10.26, 9.547, 7.633], [0.335, 1.472, 8.751], [4.855, 10.169, 7.56], [3.696, 0.195, 5.219], [7.45, 7.579, 10.242], [0.95, 10.071, 5.306], [5.835, 0.425, 15.393], [6.982, 8.707, 7.661], [5.445, 3.518, 6.489], [7.883, 1.29, 16.695], [4.511, 0.147, 11.991], [2.313, 3.588, 6.123], [0.058, 5.784, 7.898], [3.469, 7.325, 9.536], [3.446, 8.305, 13.896], [0.138, 5.9, 6.284], [1.889, 1.726, 8.355], [3.794, 7.504, 12.554], [4.656, 7.613, 8.465], [2.022, 7.472, 8.788], [7.025, 1.504, 15.324], [8.142, 3.698, 9.06], [2.177, 0.62, 5.679], [10.296, 10.442, 8.961], [5.737, 3.719, 12.696], [2.1, 1.36, 12.353], [8.173, 3.398, 11.811], [8.821, 9.131, 5.602], [3.919, 3.954, 6.032], [5.776, 3.847, 8.079], [0.394, 7.495, 5.934], [2.238, 0.575, 7.288], [6.264, 9.827, 5.419], [5.847, 0.274, 11.139], [7.304, 8.705, 6.047], [1.982, 2.425, 11.191], [0.656, 6.628, 9.136], [9.522, 8.457, 11.646], [8.858, 10.024, 9.634], [6.311, 4.724, 10.435], [3.435, 8.214, 10.948], [2.511, 5.327, 11.11], [7.601, 5.665, 6.129], [6.919, 4.729, 8.883], [8.221, 10.344, 13.176], [7.11, 10.232, 12.025], [7.612, 5.646, 7.752], [3.604, 5.79, 10.004], [9.173, 5.46, 5.683], [9.663, 0.321, 12.468], [2.057, 3.175, 7.67], [10.387, 9.056, 6.09], [0.775, 10.029, 10.267], [5.102, 0.3, 6.075], [5.221, 3.761, 14.239], [5.566, 8.991, 8.425], [1.036, 5.686, 10.434], [0.109, 9.682, 11.766], [6.607, 3.331, 11.366], [7.103, 7.134, 5.592], [5.334, 7.146, 12.556], [1.957, 2.213, 5.257], [8.759, 8.407, 10.141], [1.336, 4.87, 5.773], [5.744, 9.791, 9.832], [1.375, 9.32, 12.624], [2.808, 3.796, 11.438], [9.963, 7.644, 9.376], [2.618, 1.674, 9.809], [6.174, 1.867, 10.785], [4.627, 2.962, 19.039], [0.564, 3.674, 17.229], [7.935, 6.445, 20.748], [0.904, 7.019, 22.937], [0.75, 6.649, 16.665], [9.384, 3.655, 19.652], [7.903, 5.654, 24.413], [9.654, 4.354, 24.042], [4.406, 1.77, 22.94], [4.406, 5.651, 24.409], [2.615, 5.766, 20.348], [6.565, 3.875, 19.568], [9.553, 5.371, 16.581], [0.756, 8.035, 18.154], [6.152, 9.603, 24.039], [6.156, 4.358, 24.04], [9.866, 9.05, 19.282], [9.475, 0.108, 20.413], [6.152, 8.13, 22.647], [2.706, 1.952, 18.863], [0.903, 1.768, 22.942], [0.874, 6.816, 20.816], [0.902, 8.459, 24.462], [7.901, 0.401, 24.417], [4.221, 8.148, 18.834], [0.691, 2.761, 18.91], [9.651, 9.605, 24.04], [2.654, 2.88, 22.656], [9.654, 2.88, 22.654], [7.9, 8.46, 24.459], [4.407, 3.211, 24.467], [9.66, 1.287, 18.654], [0.88, 1.187, 20.717], [4.46, 1.573, 20.826], [2.271, 9.312, 19.105], [4.4, 0.401, 24.412], [9.654, 8.13, 22.65], [2.653, 8.132, 22.65], [8.151, 3.939, 17.232], [7.903, 7.018, 22.935], [6.007, 5.651, 20.312], [6.479, 3.03, 15.135], [4.402, 7.019, 22.936], [2.655, 4.354, 24.042], [9.635, 6.524, 18.618], [0.904, 5.65, 24.41], [3.83, 3.042, 14.517], [9.806, 5.506, 20.306], [4.663, 9.014, 17.178], [-0.425, 5.108, 14.708], [2.804, 0.402, 20.249], [2.716, 6.758, 18.572], [7.904, 3.211, 24.467], [7.844, 9.403, 20.922], [9.651, 5.602, 22.455], [1.226, 4.356, 20.027], [7.904, 1.768, 22.942], [4.782, 4.024, 17.446], [0.903, 3.208, 24.47], [2.646, 0.353, 22.456], [4.324, 6.936, 20.829], [2.654, 5.603, 22.456], [9.649, 0.352, 22.457], [6.361, 0.111, 20.333], [4.403, 8.459, 24.463], [6.151, 0.353, 22.456], [7.912, 2.597, 18.605], [7.908, 1.514, 20.687], [0.9, 0.4, 24.414], [6.155, 5.603, 22.452], [6.156, 2.881, 22.653], [2.652, 9.606, 24.04], [7.866, 6.302, 16.113], [4.595, 9.655, 20.116], [5.311, 5.247, 14.892], [4.181, 4.475, 20.267], [8.299, 9.074, 14.132], [2.744, 4.944, 16.044], [6.012, 7.023, 18.87], [9.336, 3.037, 10.224], [0.161, 9.282, 16.758], [10.097, 2.881, 13.563], [0.462, 2.889, 11.082], [6.01, 1.468, 18.65], [2.75, 10.17, 11.337], [2.723, 6.209, 12.464], [5.984, -0.028, 17.297], [0.249, 7.846, 14.473], [6.499, 4.774, 16.463], [5.984, 7.931, 15.073], [9.096, 10.272, 17.423], [7.998, 1.234, 14.047], [7.552, 6.243, 12.347], [3.39, 0.434, 14.394], [7.985, 8.01, 19.34], [7.347, 9.738, 18.477]]}, "run_times": ["melt and quench of 2 cells with the learned potential PET-MAD, 64 runs (168 atoms): 2,081 to 5,093 s each on 4 vCPUs (AMD EPYC, Intel Xeon).", "r²SCAN relaxation, 127 runs (168 atoms): 87 to 958 s each on 16 vCPUs (AMD EPYC, Intel Xeon).", "HSE06 single point, 4 runs (168 atoms): 447 to 773 s each on 16 vCPUs (AMD EPYC, Intel Xeon)."]}